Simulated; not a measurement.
{"formula": "Ti2Ag", "space_group": "I4/mmm", "property": "relaxed structure and ground state", "method": {"name": "HSEsol", "program": "dft", "in_general": "The crystal is relaxed with density functional theory in a plane-wave PAW code, using HSEsol, a hybrid of PBEsol with a quarter of exact exchange at short range, with spin. DFT starts from a learned potential's guess (PET-MAD or PET-OMat) where that lies near the starting structure, and from the starting structure too where the guess goes far. A few collinear magnetic orders are tried wherever a moment survives, and the relaxation keeps the starting symmetry unless such an order lowers it. All this is at 0 K, for perfectly ordered crystals, without zero-point energy, spin–orbit coupling, a Hubbard U or long-range dispersion forces. Here r²SCAN relaxes each crystal first and searches its magnetic orders. HSEsol then relaxes it again on a coarser k-mesh, and its energy is corrected to the usual mesh by the change that r²SCAN shows between the two. In HSE06, where we tested it, that leaves an error of about 2 meV per atom in an insulator, and up to 20 in a metal. Where both functionals give a crystal no moments and a gap of over 0.15 eV, and r²SCAN shows that the coarser mesh displaces its structure, that is corrected in the same way.", "caveats": ["HSEsol keeps HSE06's screening length, which HSE06's authors chose partly by its agreement with 13 solids' measured band gaps."]}, "notes": ["HSEsol began from r²SCAN's result, and ran on a coarser k-mesh. Its energy is corrected to the usual mesh by the change that r²SCAN shows between the two, which in a metal leaves it uncertain by 5 to 20 meV per atom."], "structure": {"cell": {"a": 2.915, "c": 11.712}, "sites": [["Ti", "4e", 0, 0, 0.3277], ["Ag", "2a", 0, 0, 0]], "relaxed_in": "HSEsol", "starting_structure": "a calculated one from the Materials Project", "before_relaxation": {"space_group": "I4/mmm", "cell": {"a": 2.945, "c": 11.824}, "sites": [["Ti", "4e", 0, 0, 0.3285], ["Ag", "2a", 0, 0, 0]]}}, "values": {"volume_Å3_per_atom": 16.59, "density_g_per_cm3": 6.79, "formation_energy_eV_per_atom": -0.044, "band_gap_eV": 0.0, "magnetic_order": "none"}, "notes_on_the_results": {"notes": ["Relaxed Ti₂Ag: space group I4/mmm, 3 atoms in the primitive cell, 16.59 Å³ per atom, 6.79 g/cm³", "Neighbours: Ti has 8 Ti (4 at 2.75 and 4 at 2.91 Å) and 4 Ag at 2.88 Å [cuboctahedron]. Ag has 8 Ti at 2.88 Å and 4 Ag at 2.91 Å [cuboctahedron].", "Formation energy: −0.044 eV per atom, from ω-Ti (space group P6/mmm, ferrimagnetic in the lowest state that our search found in HSEsol, unlike the real metal; HSEsol puts this form 27 meV per atom lower than hcp Ti) and fcc Ag (space group Fm-3m).", "Magnetism: no moments. No lower state with moments came from a search in r²SCAN, or from a start with high spins in HSEsol.", "r²SCAN had relaxed the crystal to 17.08 Å³ per atom.", "Band gap (HSEsol): none, so it is a metal."]}, "run_times": {"this_calculation": ["r²SCAN single point, 6 runs (3 atoms): from 3 s (576 k-points, light settings) to 9 s (243 k-points, spin-polarised) on 4 vCPUs (Intel Xeon), summing to 31 s.", "r²SCAN relaxation (3 atoms, 800 k-points, 6 steps): 8 s on 4 vCPUs (Intel Xeon).", "r²SCAN relaxation (3 atoms, 4,096 k-points, 8 steps): 17 s on 16 vCPUs (Intel Xeon).", "HSEsol single point, 3 runs (3 atoms, 512 k-points): from 80 s (spin-polarised) to 25 min on 16 vCPUs, summing to 29 min.", "HSEsol relaxation (3 atoms, 512 k-points, 5 steps): 1.8 h on 16 vCPUs (AMD EPYC).", "Together these used 37 vCPU-hours."]}}